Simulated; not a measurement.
{"formula": "Na2CuMnI6", "space_group": "R3", "property": "magnetic ground state among collinear orders", "method": {"name": "r²SCAN+U+rVV10 (U = 1.7 eV on Mn)", "program": "dft", "known_error": "On oxides and halides with a U in our tests, it told rightly whether a magnet has a net moment or is an antiferromagnet in 158 of 184, missed measured ordered moments by 0.3 μB on average, and gave an order to 10 of 11 that really have none. Its competing phases and elements may have used any of our builds. Put on one zero, their energies agreed within 0.13 meV per atom in nine of ten, but about one magnetic run in fifty ended in another state."}, "notes": ["The moments are spins alone, and a site's is that within a sphere whose radius is about 0.4 of its atom's shortest bond.", "A label such as I1 counts that element's sites, in the structure's order.", "The values with spin–orbit coupling rest on a further run, with no atom moved and the spins started along c. All the others leave it out.", "The polarisation is averaged over about 0.1 eV.", "r²SCAN binds monovalent Cu in halides too weakly against divalent Cu and the metal, by 0.3 to 0.5 eV for each Cu atom in our tests against measurement. So it makes the real CuCl, CuBr and CuI unstable, and halides with less Cu too stable."], "caution": "Some of these results are doubtful; see the notes after them.", "structure": {"cell": {"a": 7.529, "c": 21.032}, "sites": [["Na", "3a", 0, 0, 0], ["Na", "3a", 0, 0, 0.482], ["Cu", "3a", 0, 0, 0.2142], ["Mn", "3a", 0, 0, 0.7974], ["I", "9b", 0.0168, 0.3731, 0.5561], ["I", "9b", 0.0423, 0.7, 0.3921]], "relaxed_in": "r²SCAN+U+rVV10 (U = 1.7 eV on Mn)", "starting_structure": "a calculated one from the Alexandria database"}, "values": {"magnetic_order": "ferromagnetic", "kind_of_order_is_decided_in_this_method": true, "net_moment_μB_per_formula_unit": 4.0, "magnetisation_T": 0.14, "site_moments_μB": {"Cu": -0.21, "Mn": 4.45, "I1": -0.05, "I2": -0.05}, "spin_polarisation_at_fermi_level_percent": 99, "whole_band_gap_of_the_insulating_spin_eV": 3.36, "with_spin_orbit": {"sizes_of_spin_moments_μB": {"Cu": 0.16, "Mn": 4.47}, "net_spin_moment_μB_per_formula_unit": 4.18}, "without_it_on_the_same_k_points": {"sizes_of_spin_moments_μB": {"Cu": 0.21, "Mn": 4.45}, "net_spin_moment_μB_per_formula_unit": 4.0}, "list_of_orders": [{"order": "parallel spins", "energy_meV_per_magnetic_atom": 0}, {"order": "spins opposed in none of the Mn–Mn pairs at 7.53 Å and all at 8.25 Å", "energy_meV_per_magnetic_atom": 6.6}, {"order": "spins opposed in 2/3 of the Mn–Mn pairs at 7.53 Å and 1/3 at 8.25 Å", "energy_meV_per_magnetic_atom": 38}, {"order": "spins opposed in 2/3 of the Mn–Mn pairs at 7.53 Å and 2/3 at 8.25 Å", "energy_meV_per_magnetic_atom": 39}]}, "ground_state": {"method": "r²SCAN+U+rVV10", "program": "dft", "energy_above_hull_meV_per_atom": 102}, "notes_on_the_results": {"notes": ["By their coarse meshes of k-points, the list's energies can be several meV off.", "This is the lowest state found from 12 collinear starts. The list's distances and energies, per Mn, are from rougher runs with fewer k-points, on the structure relaxed from parallel spins. With the full k-points, and relaxed only where that promised a gain, the best other state lies 5.2 meV per Mn higher.", "The Mn ions lie on a symmetry axis and, by a rough count from the net moment, may have their d level partly filled. Uniform strains that split it led to no clearly lower state, but no run started from a Jahn–Teller distortion that alternates from ion to ion. So r²SCAN+U+rVV10 could have missed a gap that needs such a distortion, or an order of the orbitals or charges.", "The electrons with a U may settle in several states, and this is the lowest that a search found in this cell.", "It is a half-metal, with its gap in the minority spin.", "The crystal comes out as a metal with its U, which suits insulators: a U favours moments, and an order of charges or orbitals that would open a gap can be missed.", "Spin–orbit coupling takes the ground state's density of states at the Fermi level from 0.54 to 0.66 per eV per atom."]}}